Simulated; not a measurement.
{"formula": "ScMgRh2", "space_group": "P4/mmm", "property": "optical response and colour of a metal", "method": {"name": "r²SCAN", "program": "dft", "known_error": "In our tests on 21 metals, its reflectance near 633 nm missed the measured one by 4 percentage points in the median, but by 19 to 28 in copper, TiN and AuAl₂, and in an earlier test by 38 in VN."}, "notes": ["The spectrum is that of independent particles, without local fields or spin–orbit coupling. The free electrons' damping isn't calculated, but taken as 0.1 eV. The transitions between bands are smeared by 0.1 eV, and their lifetimes, which would smooth peaks and dips, are left out.", "A reflectance is a flat surface's at normal incidence, and the colour is that of its mirror reflection in daylight. They and ε are means over polarisations. The film is free-standing and has that mean ε, and the sunlight is AM1.5G. The sphere is far smaller than the wavelength, and a value for a range is a mean over photon energy.", "The lowest plasmon is taken as the first energy at which ε₁ rises through zero with an ε₂ under 2, or under 5 if that zero is sharp. The strongest peak of energy loss can lie far higher. Over 8 eV ε₁ often grazes zero, so the plasmon can be many eV wide, and another zero could have counted. Its energy hasn't been tested against measurement."], "structure": {"cell": {"a": 3.163, "c": 6.239}, "sites": [["Sc", "1a", 0, 0, 0], ["Mg", "1b", 0, 0, 0.5], ["Rh", "2h", 0.5, 0.5, 0.2521]], "relaxed_in": "r²SCAN", "starting_structure": "a calculated one from the Open Quantum Materials Database"}, "values": {"unscreened_plasma_energy_of_free_electrons_eV": 5.63, "least_unscreened_plasma_energy_over_polarisations_eV": 5.44, "polarisation_of_plasmon_and_onset": "none, as they are those of the mean ε", "lowest_plasmon_eV": 9.44, "interband_onset_eV": null, "reflectance_percent": {"450 nm": 41, "550 nm": 52, "633 nm": 58, "650 nm": 60}, "permittivity_at_633_nm": {"ε1": -6.2, "ε2": 14}, "interband_ε2": {"0.5 eV": 17, "0.75 eV": 54, "1 eV": 32, "1.25 eV": 24, "1.5 eV": 19, "2 eV": 13, "3 eV": 8.3, "5 eV": 12}, "plasmonic_quality_−ε1/ε2_at_633_nm": 0.45, "colour_CIELAB": {"L*": 78, "a*": 1, "b*": 12, "C*": 12}, "sunlight_absorbed_by_an_opaque_piece_percent": 39, "daylight_through_a_10_nm_film_percent": 35, "width_of_hyperbolic_range_eV": 0.0, "absorption_of_a_small_sphere_in_water_um2_per_um3": {"400 to 700 nm": 23, "700 to 1350 nm": 5.5}, "mean_interband_ε2_from_800_to_2500_nm": 32}, "ground_state": {"method": "r²SCAN", "program": "dft", "energy_above_hull_meV_per_atom": 1, "magnetic_order": "none"}, "notes_on_the_results": {"notes": ["The free electrons' plasma energy is 5.63 eV (5.4 across c and 6.0 along c). The mean ε₁ first rises through zero at 2.79 eV, but with an ε₂ of 8.7 that is too damped to count as a plasmon. The lowest zero that is sharp, or has little loss, is the plasmon at 9.44 eV.", "Up to 8 eV, the mean ε₂ of the transitions between bands has local peaks of 54 at 0.8 eV and 13 at 4.4 eV. It is already over 1 at 0.3 eV, the lowest energy that is looked at, so no onset is given. A clear window, in which it stays under 1 just above the plasmon, is looked for only where the plasmon lies under 5 eV.", "At 633 nm, depending on the polarisation, it reflects 58% across c and 60% along c, a contrast of 2 points.", "Between 0.5 and 5 eV, a small sphere of it in water absorbs with its most prominent peak at 2.70 eV, where its cross-section for each volume is 30 μm² per μm³ and ε is −2.0 + 8.3i for the polarisation that absorbs most. By 5 eV that cross-section has risen further, to 46. The sphere's plasmon needs ε₁ near −3.5 and a small ε₂.", "From 4.38 eV to 4.87 eV, ε₁ is negative for one polarisation and positive for another, and that is the widest of several such stretches. But to count as hyperbolic it has to be larger in size than ε₂ in both, and no such range is 0.05 eV wide. Within that stretch it comes nearest at 4.64 eV, where ε is −2.8 + 12i across c and 4.4 + 12i along c."]}, "run_times": {"this_property": ["r²SCAN single point with independent-particle optics (4 atoms, 968 k-points, 484-point k-mesh for the optics, 63 bands, k·p interpolation between the k-points): 25 s on 4 vCPUs (AMD EPYC)."]}}